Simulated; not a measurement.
{"formula": "Hf6C4P", "space_group": "Cmcm", "property": "relaxed structure and formation energy", "method": {"name": "r²SCAN", "program": "dft", "known_error": "On alloys and other crystals with few anions or none in our tests, it missed measured formation enthalpies by 0.05 eV per atom and volumes by 1.5% on average. Its competing phases and elements may have used any of our builds. Put on one zero, their energies agreed within 0.13 meV per atom in nine of ten, but about one magnetic run in fifty ended in another state."}, "notes": ["A learned potential took the relaxation's first steps, and DFT finished it. No distortion of lower symmetry was looked for, except any that an order of spins or orbitals brings, so the crystal may be unstable against one.", "The values with spin–orbit coupling rest on a further run, with no atom moved. All the others leave it out.", "The hull is built from a list of measured and predicted phases of these elements, in the same method. Most of those were relaxed by a learned potential and then loosely by DFT, which in a few left the potential's cell as it was.", "In our tests the cohesive energies of 22 transition metals missed by 0.4 eV per atom on average, and a compound carries its elements' errors in proportion.", "The states at the Fermi level are averaged over about 0.1 eV.", "A label such as Hf1 counts that element's sites, in the structure's order.", "Our list of phases has no other structure of this formula, so none was compared."], "structure": {"cell": {"a": 3.349, "b": 10.926, "c": 17.055}, "sites": [["Hf", "4a", 0, 0, 0], ["Hf", "4c", 0, 0.1583, 0.25], ["Hf", "8f", 0, 0.2744, 0.5785], ["Hf", "8f", 0, 0.4611, 0.1535], ["C", "8f", 0, 0.0902, 0.1244], ["C", "8f", 0, 0.3612, 0.0405], ["P", "4c", 0, 0.8373, 0.25]], "relaxed_in": "r²SCAN", "before_relaxation": {"source": "a guess, made by putting other elements into another crystal's structure, and relaxing or resizing it with learned potentials", "space_group": "Cmcm", "cell": {"a": 3.343, "b": 10.915, "c": 16.898}, "sites": [["Hf", "4a", 0, 0, 0], ["Hf", "4c", 0, 0.1602, 0.25], ["Hf", "8f", 0, 0.2757, 0.58], ["Hf", "8f", 0, 0.4588, 0.1549], ["C", "8f", 0, 0.0902, 0.1247], ["C", "8f", 0, 0.3613, 0.0408], ["P", "4c", 0, 0.8377, 0.25]]}}, "values": {"formation_energy_eV_per_atom": -1.119, "energy_above_hull_meV_per_atom": 0, "cohesive_energy_eV_per_atom": 7.67, "band_gap_eV": 0.0, "states_at_fermi_level_per_eV_per_atom": 0.17, "unenhanced_sommerfeld_coefficient_mJ_per_K2_per_mol_of_atoms": 0.39, "density_g_per_cm3": 12.24, "volume_Å3_per_atom": 14.18, "magnetic_order": "none", "formation_energy_with_spin_orbit_eV_per_atom": -1.122, "band_gap_with_spin_orbit_eV": 0.0, "states_at_fermi_level_with_spin_orbit_per_eV_per_atom": 0.16, "dimensions_of_bonding": 3, "is_polar": false, "nearest_neighbours_Å": {"Hf–C": 2.22, "Hf–P": 2.58}, "neighbours": {"Hf1": "6 C (2 at 2.34 and 4 at 2.36 Å) and 12 Hf at 3.14 to 3.35 Å [HfC₆ octahedron]", "Hf2": "2 C at 2.27 Å (142° apart), 2 P at 2.58 Å and 12 Hf at 3.19 to 3.69 Å", "Hf3": "5 C (1 at 2.24, 2 at 2.33 and 2 at 2.37 Å), 12 Hf at 3.16 to 3.45 Å and 1 P at 3.17 Å [HfC₅P octahedron, uneven bonds]", "Hf4": "3 C (1 at 2.22 and 2 at 2.25 Å), 2 P at 2.71 Å and 11 Hf at 3.14 to 3.69 Å", "C1 and C2": "6 Hf at 2.22 to 2.37 Å", "P": "8 Hf (2 at 2.58, 4 at 2.71 and 2 at 3.17 Å)"}, "lowest_mixture_of_other_formulas": [{"formula": "HfC", "space_group": "Fm-3m", "share_of_atoms": 0.545, "formation_energy_eV_per_atom": -1.086, "structure_is_from": "the Materials Project"}, {"formula": "Hf3CP", "space_group": "Cmcm", "share_of_atoms": 0.455, "formation_energy_eV_per_atom": -1.132, "structure_is_from": "Alexandria"}], "energy_above_that_mixture_meV_per_atom": -13}, "notes_on_the_results": {"notes": ["Through its 2 to 6 C and 0 to 2 P, each Hf shares edges with 6 to 12 Hf, and corners with 6 to 12 Hf (Hf–C/P–Hf 81 to 179°).", "The formation energy is relative to hcp Hf, graphite and black P (measured enthalpies usually start from red P or else from white P, which lies higher).", "The relaxed crystal is itself among the listed phases, one built by analogy with a form of Ti₆C₄P.", "No lower state came from starting with parallel spins."]}, "run_times": {"relaxation_and_ground_state": ["The learned potential PET-MAD, first guess at the structure, which DFT may not use (22 atoms): 10 s on 4 vCPUs (AMD EPYC).", "r²SCAN single point, 2 runs (22 atoms): 35 s (96 k-points, light settings) and 42 s (40 k-points, spin-polarised) on 4 vCPUs (Intel Xeon).", "r²SCAN single point, 3 runs (22 atoms): from 19 s (300 k-points) to 33 s (96 k-points, spin-polarised, light settings) on 16 vCPUs (Intel Xeon), summing to 79 s.", "r²SCAN relaxation (22 atoms, 160 k-points, 5 steps): 50 s on 16 vCPUs (Intel Xeon).", "r²SCAN single point with band energies (22 atoms, 160 k-points, bands at 143 k-points): 77 s on 16 vCPUs (Intel Xeon).", "r²SCAN single point with density of states (22 atoms, 54 k-points, 432-point k-mesh for the density of states): 29 s on 16 vCPUs (Intel Xeon).", "r²SCAN+SOC single point with density of states (22 atoms, 54 k-points, 432-point k-mesh for the density of states): 1.8 min on 16 vCPUs (Intel Xeon).", "Together these used 96 vCPU-minutes."]}}